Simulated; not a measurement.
{"formula": "Cu2SeCl2", "space_group": "C2/c", "property": "relaxed structure and formation energy", "method": {"name": "r²SCAN", "program": "dft", "known_error": "On oxides and halides in our tests, it missed measured formation enthalpies by 0.07 eV per atom and volumes by 1% on average. Its competing phases and elements may have used any of our builds. Put on one zero, their energies agreed within 0.13 meV per atom in nine of ten, but about one magnetic run in fifty ended in another state."}, "notes": ["A learned potential took the relaxation's first steps, and DFT finished it. No distortion of lower symmetry was looked for, except any that an order of spins or orbitals brings, so the crystal may be unstable against one.", "The hull is built from a list of measured and predicted phases of these elements, in the same method. Most of those were relaxed by a learned potential and then loosely by DFT, which in a few left the potential's cell as it was.", "In our tests the cohesive energies of 22 transition metals missed by 0.4 eV per atom on average, and a compound carries its elements' errors in proportion.", "The states at the Fermi level are averaged over about 0.1 eV.", "The formation energy is relative to fcc Cu, trigonal Se and Cl₂ molecules.", "Our list of phases has no other structure of this formula, so none was compared.", "r²SCAN binds monovalent Cu in halides too weakly against divalent Cu and the metal, by 0.3 to 0.5 eV for each Cu atom in our tests against measurement. So it makes the real CuCl, CuBr and CuI unstable, and halides with less Cu too stable."], "structure": {"cell": {"a": 12.042, "b": 5.744, "c": 6.151, "beta": 114.34}, "sites": [["Cu", "8f", 0.1111, 0.2372, 0.0427], ["Se", "4e", 0, 0.0522, 0.25], ["Cl", "8f", 0.1691, 0.4267, 0.7692]], "relaxed_in": "r²SCAN", "before_relaxation": {"source": "a calculated one from the Alexandria database", "space_group": "C2/c", "cell": {"a": 12.29, "b": 5.765, "c": 6.182, "beta": 113.61}, "sites": [["Cu", "8f", 0.1104, 0.2392, 0.044], ["Se", "4e", 0, 0.0481, 0.25], ["Cl", "8f", 0.17, 0.4274, 0.7725]]}}, "values": {"formation_energy_eV_per_atom": -0.501, "energy_above_hull_meV_per_atom": 34, "cohesive_energy_eV_per_atom": 3.08, "band_gap_eV": 0.0, "states_at_fermi_level_per_eV_per_atom": 0.51, "unenhanced_sommerfeld_coefficient_mJ_per_K2_per_mol_of_atoms": 1.2, "density_g_per_cm3": 4.75, "volume_Å3_per_atom": 19.38, "magnetic_order": "none", "dimensions_of_bonding": 3, "is_polar": false, "nearest_neighbours_Å": {"Cu–Cl": 2.31, "Cu–Se": 2.41}, "neighbours": {"Cu": "3 Cl (1 at 2.31, 1 at 2.34 and 1 at 2.59 Å) and 2 Se at 2.41 and 2.44 Å [CuCl₃Se₂ square pyramid]", "Se": "4 Cu (2 at 2.41 and 2 at 2.44 Å)", "Cl": "3 Cu (1 at 2.31, 1 at 2.34 and 1 at 2.59 Å)"}, "shortest_distances_of_other_pairs_Å": {"Cu–Cu": 3.49}, "lowest_mixture_of_other_formulas": [{"formula": "Cu3Cl4", "space_group": "I-42m", "share_of_atoms": 0.6, "formation_energy_eV_per_atom": -0.693, "structure_is_from": "OQMD"}, {"formula": "CuSe2Cl", "space_group": "P2_1/c", "share_of_atoms": 0.229, "formation_energy_eV_per_atom": -0.369, "structure_is_from": "the Materials Project"}, {"formula": "CuSe", "space_group": "P-3m1", "share_of_atoms": 0.171, "formation_energy_eV_per_atom": -0.203, "structure_is_from": "our own calculations"}], "energy_above_that_mixture_meV_per_atom": 34}, "notes_on_the_results": {"notes": ["Through its 2 Se and 3 Cl, Cu shares edges with 2 Cu, and corners with 8 Cu (Cu–Se/Cl–Cu 93 to 136°).", "No lower state came from starting with parallel or opposed spins."]}, "run_times": {"relaxation_and_ground_state": ["The learned potential PET-MAD, first guess at the structure, which DFT may not use (10 atoms): 10 s on 4 vCPUs (AMD EPYC).", "r²SCAN single point, 2 runs (10 atoms): 18 s (180 k-points, light settings) and 23 s (60 k-points, spin-polarised) on 4 vCPUs (Intel Xeon).", "r²SCAN single point, 14 runs: from 14 s (10 atoms, 480 k-points) to 35 s (20 atoms, 90 k-points, spin-polarised, light settings) on 16 vCPUs (Intel Xeon), summing to 4.8 min.", "r²SCAN relaxation (10 atoms, 240 k-points, 6 steps): 16 s on 16 vCPUs (Intel Xeon).", "r²SCAN single point with band energies (10 atoms, 245 k-points, bands at 339 k-points): 34 s on 16 vCPUs (Intel Xeon).", "Together these used 94 vCPU-minutes."]}}